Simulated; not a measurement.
{"formula": "Y4Mg3Ni2", "space_group": "P2/m", "property": "relaxed structure and formation energy", "method": {"name": "r²SCAN", "program": "dft", "known_error": "On alloys and other crystals with few anions or none in our tests, it missed measured formation enthalpies by 0.05 eV per atom and volumes by 1.5% on average. Its competing phases and elements may have used any of our builds. Put on one zero, their energies agreed within 0.13 meV per atom in nine of ten, but about one magnetic run in fifty ended in another state."}, "notes": ["A learned potential took the relaxation's first steps, and DFT finished it. No distortion of lower symmetry was looked for, except any that an order of spins or orbitals brings, so the crystal may be unstable against one.", "The hull is built from a list of measured and predicted phases of these elements, in the same method. Most of those were relaxed by a learned potential and then loosely by DFT, which in a few left the potential's cell as it was.", "In our tests the cohesive energies of 22 transition metals missed by 0.4 eV per atom on average, and a compound carries its elements' errors in proportion.", "The states at the Fermi level are averaged over about 0.1 eV.", "A label such as Y1 counts that element's sites, in the structure's order.", "The formation energy is relative to hcp Y (ferromagnetic in r²SCAN, unlike the real metal; the moments lower that metal by about 40 meV per Y atom), hcp Mg and ferromagnetic fcc Ni.", "Our list of phases has no other structure of this formula, so none was compared."], "structure": {"cell": {"a": 7.494, "b": 3.622, "c": 8.4, "beta": 108.3}, "sites": [["Y", "2m", 0.0907, 0, 0.7228], ["Y", "2m", 0.3934, 0, 0.1735], ["Mg", "1b", 0, 0.5, 0], ["Mg", "2n", 0.2954, 0.5, 0.5011], ["Ni", "2n", 0.3452, 0.5, 0.8928]], "relaxed_in": "r²SCAN", "before_relaxation": {"source": "a calculated one, made by putting other elements into a structure from the Materials Project or the Crystallography Open Database and relaxing it with the learned potential PET-OMat", "space_group": "P2/m", "cell": {"a": 7.52, "b": 3.673, "c": 8.223, "beta": 108.57}, "sites": [["Y", "2m", 0.0894, 0, 0.721], ["Y", "2m", 0.3961, 0, 0.1758], ["Mg", "1b", 0, 0.5, 0], ["Mg", "2n", 0.2935, 0.5, 0.5019], ["Ni", "2n", 0.3426, 0.5, 0.8928]]}}, "values": {"formation_energy_eV_per_atom": -0.242, "energy_above_hull_meV_per_atom": 0, "cohesive_energy_eV_per_atom": 3.68, "band_gap_eV": 0.0, "states_at_fermi_level_per_eV_per_atom": 0.7, "unenhanced_sommerfeld_coefficient_mJ_per_K2_per_mol_of_atoms": 1.65, "density_g_per_cm3": 4.19, "volume_Å3_per_atom": 24.05, "magnetic_order": "none", "dimensions_of_bonding": 3, "is_polar": false, "nearest_neighbours_Å": {"Ni–Ni": 2.45, "Y–Ni": 2.69, "Mg–Ni": 2.99, "Mg–Mg": 3.07}, "neighbours": {"Y1": "2 Ni at 2.69 Å (85° apart), 6 Mg (2 at 3.19, 2 at 3.30 and 2 at 3.43 Å) and 5 Y at 3.56 to 3.75 Å", "Y2": "4 Ni (2 at 2.85 and 2 at 2.90 Å), 6 Mg (2 at 3.38, 2 at 3.49 and 2 at 3.56 Å) and 5 Y at 3.62 to 3.75 Å", "Mg1": "2 Ni at 2.99 Å, 8 Y (4 at 3.19 and 4 at 3.38 Å) and 2 Mg at 3.62 Å", "Mg2": "3 Mg (1 at 3.07 and 2 at 3.62 Å), 1 Ni at 3.19 Å and 8 Y at 3.30 to 3.56 Å", "Ni": "1 Ni at 2.45 Å, 6 Y (2 at 2.69, 2 at 2.85 and 2 at 2.90 Å) and 2 Mg at 2.99 and 3.19 Å"}, "lowest_mixture_of_other_formulas": [{"formula": "Y17Mg11Ni8", "space_group": "Pmmm", "share_of_atoms": 0.8, "formation_energy_eV_per_atom": -0.236, "structure_is_by_analogy": true}, {"formula": "YMgNi", "space_group": "Cmcm", "share_of_atoms": 0.133, "formation_energy_eV_per_atom": -0.289, "structure_is_by_analogy": true}, {"formula": "YMg2", "space_group": "P6_3/mmc", "share_of_atoms": 0.067, "formation_energy_eV_per_atom": -0.108, "structure_is_from": "the Materials Project"}], "energy_above_that_mixture_meV_per_atom": -7}, "notes_on_the_results": {"notes": ["The relaxed crystal is itself among the listed phases, one from OQMD.", "No lower state came from starting with parallel or opposed spins."]}, "run_times": {"relaxation_and_ground_state": ["r²SCAN single point, 3 runs (9 atoms): from 13 s (160 k-points, light settings) to 21 s (192 k-points, light settings) on 4 vCPUs (AMD EPYC), summing to 54 s.", "r²SCAN single point, 9 runs: from 9 s (9 atoms, 160 k-points, spin-polarised, light settings) to 20 s (18 atoms, 80 k-points, spin-polarised, light settings) on 16 vCPUs (AMD EPYC), summing to 2.0 min.", "r²SCAN relaxation (9 atoms, 192 k-points, 5 steps): 13 s on 16 vCPUs (AMD EPYC).", "r²SCAN single point with band energies (9 atoms, 216 k-points, bands at 294 k-points): 13 s on 16 vCPUs (AMD EPYC).", "Together these used 43 vCPU-minutes."]}}